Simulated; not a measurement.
{"material": "amorphous B₇₀Al₃₀ oxynitride with 32% N", "nominal_atomic_percent": {"Al": 13.08, "B": 30.53, "N": 18.05, "O": 38.35}, "how_its_cells_were_made": "The learned potential PET-MAD-S 1.6 cooled 6 melts of about 102 atoms (starting temperature 3200 to 3700 K) at 89 to 100 K/ps, with its pressure corrected to DFT's, to 45% of their starting temperature, and then to 300 K in a few ps. VASP, in r²SCAN+rVV10 without spin, then relaxed each glass's atoms and volume at 0 K. Springs kept the hot anions from pairing. So fast a quench leaves more disorder than a real glass has, and the composition may really crystallise or unmix.", "cell": "Number 6 of 6. One cell's values scatter about the glass's.", "atoms_in_the_cell": {"Al": 14, "B": 31, "N": 19, "O": 39}, "structure": {"method": "A learned potential's quench, last relaxed in r²SCAN+rVV10 by our DFT code.", "cubic_cell_side_angstrom": 10.262, "positions_angstrom": {"Al": [[0.94, 1.37, 1.06], [8.49, 5.26, 2.46], [3.33, 5.62, 3.51], [5.28, 2.55, 0.82], [4.27, 0.11, 7.25], [2.46, 6.3, 6.1], [9.18, 1.82, 8.37], [3.37, 0.81, 9.74], [6.27, 2.14, 7.97], [8.04, 4.84, 7.79], [7.66, 6.91, 9.88], [7.22, 9.5, 7.88], [5.14, 8.14, 9.84], [5.3, 4.92, 6.34]], "B": [[9.99, 9.18, 5.58], [5.19, 10.1, 1.72], [8.7, 8.8, 1.53], [3.23, 5.94, 8.68], [2.26, 3.61, 5.18], [2.37, 2.21, 7.21], [9.21, 7.72, 3.76], [5.5, 5.46, 9.05], [0.82, 6.17, 2.87], [1.09, 9.43, 9.52], [3.16, 1.27, 4.95], [5.13, 5.43, 1.15], [1.34, 8.61, 7.16], [6.79, 7.03, 3.48], [9.85, 1.33, 5.52], [4.54, 3.5, 8.48], [5.11, 7.1, 4.97], [0.4, 4.64, 0.95], [6.92, 1.4, 2.54], [1.72, 4.55, 7.3], [9.09, 0.08, 9.98], [1.72, 3.25, 9.44], [3.21, 8.46, 8.77], [8.62, 2.66, 3.96], [7.77, 4.53, 5.12], [1.46, 7.9, 4.49], [9.83, 10.15, 3.3], [4.86, 7.65, 2.34], [2.55, 2.62, 3.08], [7.29, 7.94, 5.6], [2.76, 9.24, 5.14]], "N": [[1.8, 3.28, 7.99], [1.81, 6.66, 3.75], [4.15, 6.01, 5.26], [3.76, 7.21, 9.06], [2.09, 5.81, 7.86], [2.53, 2.31, 5.76], [4.2, 9.54, 8.92], [5.02, 2.43, 9.29], [1.67, 4.64, 5.86], [3.61, 0.02, 5.54], [5.95, 6.0, 0.04], [4.19, 4.83, 8.87], [2.18, 8.12, 5.99], [9.3, 8.88, 2.83], [5.43, 7.61, 3.67], [9.86, 0.08, 4.81], [1.82, 8.75, 8.47], [7.84, 7.44, 4.37], [4.96, 8.68, 1.39]], "O": [[1.21, 5.41, 1.8], [6.94, 6.03, 2.57], [10.23, 7.95, 4.84], [0.05, 0.78, 2.44], [2.98, 1.19, 7.87], [4.83, 4.14, 1.41], [9.71, 6.42, 3.1], [4.31, 6.31, 2.0], [6.03, 0.53, 7.28], [2.29, 2.23, 10.13], [5.0, 3.29, 7.11], [4.49, 0.86, 1.04], [6.82, 2.28, 1.54], [9.36, 4.42, 1.25], [7.79, 1.66, 3.59], [7.89, 8.79, 6.44], [6.27, 5.41, 7.85], [9.93, 1.5, 6.86], [8.37, 9.97, 0.85], [6.76, 8.26, 9.05], [6.0, 7.45, 5.97], [9.68, 2.49, 4.77], [1.82, 10.18, 0.18], [8.41, 7.57, 1.01], [2.09, 9.08, 3.95], [8.57, 4.88, 6.13], [2.8, 3.86, 3.84], [3.21, 1.52, 3.6], [8.15, 0.42, 8.79], [6.44, 4.46, 5.14], [0.12, 9.12, 6.88], [0.93, 4.17, 10.05], [9.85, 1.46, 10.0], [8.66, 5.88, 8.96], [1.67, 2.64, 2.13], [7.84, 3.02, 8.09], [8.31, 4.06, 3.82], [6.15, 0.25, 2.63], [10.01, 9.34, 9.55]]}}, "density": {"method": "The volume that VASP's r²SCAN+rVV10 gave after the learned potential's quench.", "known_error": "It was 4% from the measured density (root mean square) in 45 oxide glasses and dense films.", "g_per_cm3": 2.46}, "thermal_conductivity": {"method": "Calculated by the harmonic theory of Allen and Feldman, in r²SCAN+rVV10 without spin, by our plane-wave PAW DFT code. That relaxed the cell's atoms again at its volume, to 0.003 eV/Å, and found its force constants by perturbation theory, at 500 eV and Γ. They were interpolated to 4×4×4 wavevectors, with the long-ranged forces of the Born charges. A mode's diffusivity sums its couplings to the others by the heat flux, and we gave that sum's delta function a Gaussian's standard deviation of 2 meV, which is four spacings of the lower half of the modes. The modes have Bose–Einstein statistics, and the structure is frozen at every temperature. Anharmonicity, the long free paths of sound waves, any electrons' heat and a film's interfaces are left out.", "known_error": "It usually reads low, and it failed its check on films. For about 55 bulk oxide glasses at room temperature, it gave a median 0.8 of the measured value, and 0.65 to 1.1 for eight in ten. About a quarter of those were measured as diffusivities, which we multiplied by our own heat capacities. For 19 oxide and nitride films the median was 0.8 too, but that range was 0.5 to 1.6, and it predicted the changes between one laboratory's films no better than assuming none. In–Zn and In–Ga–Zn oxides read 0.45 to 0.75, and no oxide of Hf or Zr could be checked. Other temperatures are nearly unchecked, and the cold values can be much lower still, as Si₃N₄'s was at 100 K.", "at_300_k_w_per_m_k": 0.947, "along_x_y_and_z_at_300_k_w_per_m_k": [0.704, 1.06, 1.07], "by_temperature_w_per_m_k": {"100 K": 0.379, "150 K": 0.573, "200 K": 0.728, "250 K": 0.849, "300 K": 0.947, "400 K": 1.09, "500 K": 1.19, "600 K": 1.25}}, "dielectric_response": {"method": "Perturbation theory in r²SCAN+rVV10 by our DFT code, on a shifted 2×2×2 mesh, with the ions' part from the harmonic modes at Γ. One soft mode can dominate that part in a cell.", "known_error": "These weren't themselves checked against measurements. In 356 oxide cells both constants were a median 2% above those of a method in VASP, whose static constant erred by about 25% against measured oxides. That one was 1.6 to 1.8 times too high for five of nine films with much La or Zr, and only 0.4 to 0.6 of the four highest measured constants, those of Nb₂O₅, SrTa₂O₆, LaLuO₃ and a bismuth borate.", "electronic_dielectric_constant": 2.9, "static_dielectric_constant": 6.27, "mean_born_charges_e": {"Al": 2.79, "B": 2.12, "N": -1.99, "O": -1.72}}, "run_times": ["r²SCAN+rVV10 relaxation, perturbation theory with a field and Allen–Feldman sums in our DFT code (103 atoms): 330 s on 16 vCPUs (AMD EPYC)."]}